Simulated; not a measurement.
{"material": "amorphous Ti₇₄Nb₂₁Ge₅ oxide", "family": "optical oxide films and glasses", "design": {"base": "Ti", "second": "Nb", "second_percent": 21, "third": "Ge", "third_percent": 5, "fourth": null, "fourth_percent": 0}, "nominal_atomic_percent": {"Ge": 1.61, "Nb": 6.76, "O": 67.79, "Ti": 23.83}, "method": "The learned potential PET-MAD-S 1.6 cooled 6 melts of about 100 atoms (starting temperature 2800 to 3200 K) at 61 to 70 K/ps, with its pressure corrected to DFT's, to 45% of their starting temperature, and then to 300 K in a few ps. r²SCAN+rVV10 then relaxed each glass's atoms and volume at 0 K. Springs kept the hot anions from pairing. So fast a quench leaves more disorder than a real glass has, and the composition may really crystallise or unmix. VASP then calculated the cells in r²SCAN+rVV10 at one k-point, without spin. A cell counts as relaxed if no force is over 0.15 eV/Å. A learned potential proposes how the ions follow a strain or a field, and directions in which it slides are pinned. That can leave one cell's modulus a fifth too high. The moduli are Voigt's averages, an upper bound. Neighbours are counted within 1.32 times the cation's usual distance to its three nearest anions, and their means are over the cations. The mean bond length averages each kind of bond's median. The formation energy is from the elements' crystals and molecules, whose runs had their own cutoff and k-meshes, with no correction. The electrons' responses are plain r²SCAN's. The spectrum is of independent electrons on a finer mesh, with the empty bands raised by HSE06's shift. Tauc's line is fitted where α is 30,000 to 200,000 per cm, and no gap is given where it ends well below the cells' lowest transitions. The index is at 633 nm, from ε∞ in a finite field, with that spectrum's dispersion.", "check_against_measurements": {"summary": "Against measurements on dense films and bulk glasses of oxides and oxynitrides, this method's mean error, and its root-mean-square error in a change, were: density 1% low and 5% (45 cases); Young's modulus 18% low and 21% (29 cases); index 1% high and 3% (34 cases); dielectric constant κ 3% low and 37% (76 cases); Tauc gap 13% low and 23% (31 cases, and 1 with no value). Over amorphous materials of all sorts, they were 1% high and 2% for 50 bond lengths, and 1% high and 13% for 53 coordination numbers. No formation energy or thermal conductivity was compared.", "properties": {"density": {"bar": "met", "least_change_taken_as_resolved": "12%"}, "Young's modulus": {"bar": "missed, with an error in a change of 21% (23% among films), against a bar of 11% and 64% for predicting no change", "least_change_taken_as_resolved": "26%"}, "refractive index": {"bar": "missed, with an error in a change of 4.1% among films, against a bar of 3.5% and 19% for predicting no change", "least_change_taken_as_resolved": "7%"}, "dielectric constant κ": {"bar": "missed, with an error in a change of 37% (45% among films), against a bar of 15% and 90% for predicting no change", "least_change_taken_as_resolved": "57%"}, "Tauc gap": {"bar": "missed, with an error in a change of 23%, against a bar of 9% and 39% for predicting no change", "least_change_taken_as_resolved": "26%"}, "mean bond length": {"bar": "missed, with an error in a change of 2.7% among films, against a bar of 2% and 22% for predicting no change", "least_change_taken_as_resolved": "4%"}, "mean coordination number": {"bar": "missed, with an error in a change of 13% (15% among films), against a bar of 10% and 69% for predicting no change", "least_change_taken_as_resolved": "17%"}}}, "density_g_per_cm3": {"mean": 4.008, "standard_error": 0.051, "cells": 6}, "youngs_modulus_gpa": {"mean": 109.866, "standard_error": 6.241, "cells": 5}, "refractive_index": {"mean": 2.308, "standard_error": 0.028, "cells": 4}, "static_dielectric_constant": {"mean": 25.263, "standard_error": 0.894, "cells": 4}, "tauc_gap_ev": {"mean": 4.111, "standard_error": 0.033, "cells": 4}, "mean_coordination": {"mean": 5.526, "standard_error": 0.05, "cells": 6}, "mean_bond_length_angstrom": {"mean": 1.93, "standard_error": 0.006, "cells": 6}, "formation_energy_ev_per_atom": {"mean": -3.101, "standard_error": 0.004, "cells": 6}, "reuss_lower_bound_on_youngs_modulus_gpa": 103.562, "neighbours": {"Ge": {"O": {"number": 4.3, "median_distance_angstrom": 1.762}}, "Nb": {"O": {"number": 5.875, "median_distance_angstrom": 1.976}}, "O": {"Ge": {"number": 0.105, "median_distance_angstrom": 1.762}, "Nb": {"number": 0.576, "median_distance_angstrom": 1.976}, "Ti": {"number": 1.946, "median_distance_angstrom": 1.925}}, "Ti": {"O": {"number": 5.514, "median_distance_angstrom": 1.925}}}, "spectrum": {"note": "Near and below the gap it includes the defect states that so fast a quench leaves.", "photon_energy_ev": [3.1, 3.6, 4.1, 4.6, 5.1, 5.6, 6.1, 6.6, 7.1], "epsilon_2": [0.0, 0.0, 0.035, 1.529, 4.598, 6.441, 6.647, 6.192, 5.677]}, "notes_on_the_results": {"remarks": ["Cell 6 gave no elastic constants. They came out unstable, which this method's noise can cause.", "HSE06's highest filled and lowest empty levels at Γ, which may be a defect's, lie 4.09, 4.17, 4.22, 4.11 eV apart in the cells. It puts the six levels on each side of the gap 1.16 eV further apart, on average, than r²SCAN does.", "Tauc's line is fitted to the cells' mean r²SCAN spectrum of independent electrons, raised by that much, where α is 30,000 to 200,000 cm⁻¹. α first reaches 10,000 cm⁻¹ at 4.25 eV and 100,000 cm⁻¹ at 4.60 eV.", "The cells' own indices are 2.370, 2.243, 2.283, 2.332, and those cells' mean density is 3.982 g/cm³."]}, "run_times": ["melt and quench on the learned potential PET-MAD-S 1.6 (with VASP's single points, to correct its pressure), 6 runs (99 to 103 atoms): 8,318 to 8,759 s each on 4 vCPUs (AMD EPYC).", "r²SCAN+rVV10 relaxation in VASP, 6 runs (99 to 103 atoms): 784 to 20,017 s each on 16 vCPUs (AMD EPYC, Intel Xeon).", "r²SCAN response to a field in VASP, 4 runs (99 to 103 atoms): 2,092 to 3,608 s each on 16 vCPUs (AMD EPYC, Intel Xeon).", "r²SCAN+rVV10 force constants in VASP, 4 runs (99 to 103 atoms): 1,307 to 2,406 s each on 16 vCPUs (AMD EPYC, Intel Xeon).", "r²SCAN+rVV10 elastic constants in VASP, 5 runs (99 to 103 atoms): 1,343 to 5,950 s each on 16 vCPUs (AMD EPYC, Intel Xeon).", "HSE06 levels in VASP, 4 runs (99 to 103 atoms): 274 to 355 s each on 16 vCPUs (AMD EPYC, Intel Xeon).", "r²SCAN optical spectrum in VASP, 4 runs (99 to 103 atoms): 735 to 1,217 s each on 16 vCPUs (AMD EPYC, Intel Xeon).", "r²SCAN+rVV10 elastic constants in VASP, with no result: 7,487 s on 16 vCPUs (AMD EPYC)."]}